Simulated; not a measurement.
{"formula": "Ni10Ga6B", "space_group": "P-31m", "property": "plasma frequency and Fermi velocity", "method": {"name": "r²SCAN", "program": "The DFT code and BoltzTraP2 26.3.1", "known_error": "In our tests on 28 metals, its plasma frequencies missed the measured ones by 13% in the median and were mostly too high, most of all in the magnets Fe and FeSn, at 1.7 and 2.6 times the measured."}, "notes": ["BoltzTraP2 interpolated the bands from 365 irreducible k-points. The sums over the Fermi surface are at 300 K, without spin–orbit coupling. The plasma frequency is Drude's, unscreened. All electrons are taken to have one mean free path λ, which isn't calculated. Correlations that make electrons heavier are left out."], "structure": {"cell": {"a": 6.842, "c": 4.817}, "sites": [["Ni", "2c", "1/3", "2/3", 0], ["Ni", "2d", "1/3", "2/3", 0.5], ["Ni", "6k", 0.227, 0, 0.2599], ["Ga", "6k", 0.4021, 0, 0.7517], ["B", "1a", 0, 0, 0]], "relaxed_in": "r²SCAN", "starting_structure": "a calculated one from the Alexandria database"}, "values": {"plasma_frequency_eV": 3.91, "rms_fermi_velocity_1e5_m_per_s": 4.23, "resistivity_times_mean_free_path_1e-16_ohm_m2": 14.2, "lowest_plasma_frequency_eV": 3.75, "highest_plasma_frequency_eV": 4.19, "resistivity_times_mean_free_path_along_best_axis_1e-16_ohm_m2": 12.1, "resistivity_times_mean_free_path_along_worst_axis_1e-16_ohm_m2": 15.5}, "ground_state": {"method": "r²SCAN", "program": "dft", "energy_above_hull_meV_per_atom": 57, "magnetic_order": "none"}, "notes_on_the_results": {"notes": ["The plasma frequency is 3.75 eV in the ab plane and 4.19 along c, with a root mean square of 3.91. On their own k-mesh, these sums have 0.38 states per eV and atom at the Fermi level.", "The resistivity times λ is 15.5 × 10⁻¹⁶ Ω m² in the ab plane and 12.1 along c, with a harmonic mean of 14.2."]}, "run_times": {"this_property": ["r²SCAN single point with band energies, 5 runs (17 atoms, 288 k-points): from 19 s (bands at 64 k-points) to 56 s (bands at 365 k-points) on 16 vCPUs (Intel Xeon), summing to 3.0 min.", "BoltzTraP2, band interpolation and Boltzmann transport, 3 runs (17 atoms, 7 bands): from 3 s (64 irreducible k-points) to 5 s (365 irreducible k-points) on 4 vCPUs (Intel Xeon), summing to 11 s.", "Together these used 49 vCPU-minutes."]}}